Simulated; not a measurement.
{"formula": "Tb12Re5C15", "space_group": "P-62m", "property": "optical response and colour of a metal", "method": {"name": "r²SCAN", "program": "our DFT code", "known_error": "In our tests on 21 metals, its reflectance near 633 nm missed the measured one by 4 percentage points in the median, but by 19 to 28 in copper, TiN and AuAl₂, and in an earlier test by 38 in VN."}, "notes": ["The spectrum is that of independent particles, without local fields or spin–orbit coupling. The free electrons' damping isn't calculated, but taken as 0.1 eV. The transitions between bands are smeared by 0.1 eV, and their lifetimes, which would smooth peaks and dips, are left out.", "A reflectance is a flat surface's at normal incidence, and the colour is that of its mirror reflection in daylight. They and ε are means over polarisations. The film is free-standing and has that mean ε, and the sunlight is AM1.5G. The sphere is far smaller than the wavelength, and a value for a range is a mean over photon energy.", "The 4f electrons of Tb are held in the core, so every transition from or to them is missing.", "The lowest plasmon is taken as the first energy at which ε₁ rises through zero with an ε₂ under 2, or under 5 if that zero is sharp. The strongest peak of energy loss can lie far higher. Over 8 eV ε₁ often grazes zero, so the plasmon can be many eV wide, and another zero could have counted. Its energy hasn't been tested against measurement.", "The remaining notes are on the crystal's structure and ground state.", "Tb is calculated as trivalent, with its 4f electrons held in the core, so their moment and levels are left out. Its PAW file is pslibrary's, regenerated with an added f projector that was set by agreement with VASP.", "The ground state's values with spin–orbit coupling are our DFT code's without it, plus the changes that VASP finds in r²SCAN, since our DFT code can't add it with our PAW files that hold 4f electrons in the core."], "values": {"unscreened_plasma_energy_of_free_electrons_eV": 1.39, "polarisation_of_plasmon_and_onset": "none, as they are those of the mean ε", "lowest_plasmon_eV": 17.04, "interband_onset_eV": null, "reflectance_percent": {"450 nm": 42, "550 nm": 42, "633 nm": 42, "650 nm": 41}, "permittivity_at_633_nm": {"ε1": 10, "ε2": 14}, "interband_ε2": {"0.5 eV": 12, "0.75 eV": 12, "1 eV": 12, "1.25 eV": 13, "1.5 eV": 18, "2 eV": 14, "3 eV": 12, "5 eV": 7.7}, "colour_CIELAB": {"L*": 71, "a*": 1, "b*": 0, "C*": 1}, "sunlight_absorbed_by_an_opaque_piece_percent": 57, "daylight_through_a_10_nm_film_percent": 31, "width_of_hyperbolic_range_eV": 0.0, "absorption_of_a_small_sphere_in_water_um2_per_um3": {"400 to 700 nm": 12, "700 to 1350 nm": 4.3}, "mean_interband_ε2_from_800_to_2500_nm": 13}, "structure": {"cell": {"a": 10.737, "c": 5.122}, "sites": [["Tb", "3f", 0.2055, 0, 0], ["Tb", "3f", 0.5743, 0, 0], ["Tb", "6k", 0.186, 0.4559, 0.5], ["Re", "2c", "1/3", "2/3", 0], ["Re", "3g", 0.8472, 0, 0.5], ["C", "3g", 0.2131, 0, 0.5], ["C", "3g", 0.5423, 0, 0.5], ["C", "3g", 0.6682, 0, 0.5], ["C", "6j", 0.1894, 0.4703, 0]], "relaxed_in": "r²SCAN", "starting_structure": "a calculated one from the Materials Project"}, "ground_state": {"method": "r²SCAN", "program": "our DFT code", "energy_above_hull_meV_per_atom": 2, "magnetic_order_without_4f_moments": "none"}, "notes_on_the_results": {"notes": ["The mean ε₁ first rises through zero at 0.27 eV, but with an ε₂ of 32 that is too damped to count as a plasmon. The lowest zero that is sharp, or has little loss, is the plasmon at 17.04 eV.", "Up to 8 eV, the mean ε₂ of the transitions between bands has local peaks of 15 at 0.9 eV and 18 at 1.5 eV. It is already over 1 at 0.3 eV, the lowest energy that is looked at, so no onset is given. A clear window, in which it stays under 1 just above the plasmon, is looked for only where the plasmon lies under 5 eV.", "At 633 nm, depending on the polarisation, it reflects 45% across c and 37% along c, a contrast of 8 points.", "Between 0.5 and 5 eV, a small sphere of it in water absorbs with its most prominent peak at 1.68 eV, where its cross-section for each volume is 7.8 μm² per μm³ and ε is 5.9 + 9.0i for the polarisation that absorbs most. By 5 eV that cross-section has risen further, to 43. The sphere's plasmon needs ε₁ near −3.5 and a small ε₂.", "From 6.76 eV to 7.30 eV, ε₁ is negative for one polarisation and positive for another, and that is the widest of several such stretches. But to count as hyperbolic it has to be larger in size than ε₂ in both, and no such range is 0.05 eV wide. Within that stretch it comes nearest at 7.01 eV, where ε is −0.47 + 6.3i across c and 0.40 + 5.4i along c."]}, "run_times": {"this_property": ["Our DFT code, r²SCAN single point with independent-particle optics (32 atoms, 144 k-points, 372 bands, k·p interpolation between the k-points): 2.3 min on 16 vCPUs (AMD EPYC)."]}}